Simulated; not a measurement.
{"formula": "FrIrF6", "space_group": "C2/m", "property": "Bader charges", "method": {"name": "r²SCAN, with Bader's analysis of the density", "program": "our DFT code", "known_error": "In our tests on over 100 crystals, our DFT code's and VASP's mean charges of an element differed by 0.01 e in the median, and by about 0.3 e at most, in perchlorates, where our DFT code's match a calculation with all the electrons."}, "notes": ["A Bader charge is not an oxidation state: in a salt it's usually smaller, and in an alloy it also counts how the atoms share the space.", "Our own script averages the atoms' charges, and gives any maximum of the density on a bond between two like atoms of a non-metal or metalloid to those atoms.", "The values leave out spin–orbit coupling.", "The remaining notes are on the crystal's structure and ground state.", "Nearly all the compounds of Fr from which the hull is built are copies of like elements' compounds, so a missing competing phase is likelier than usual.", "The magnetic orders were compared without spin–orbit coupling, which is strong on Ir, and can change which is lowest.", "r²SCAN can choose the wrong magnetic order, or give one to a crystal that really has none."], "caution": "The crystal's structure or ground state is in some doubt; see the notes after the results.", "structure": {"cell": {"a": 10.388, "b": 5.666, "c": 6.453, "beta": 124.61}, "sites": [["Fr", "2a", 0, 0, 0], ["Ir", "2d", 0, 0.5, 0.5], ["F", "4i", 0.4113, 0, 0.6903], ["F", "8j", 0.1453, 0.2694, 0.7163]], "relaxed_in": "r²SCAN", "starting_structure": "a guess, made by putting other elements into another crystal's structure, with its cell estimated from like compounds, by learned potentials and a fit to DFT's volumes"}, "values": {"mean_charges_e": {"Fr": 0.98, "Ir": 2.5, "F": -0.58}, "mean_basin_volumes_Å3": {"Fr": 41.1, "Ir": 10.9, "F": 16.5}}, "ground_state": {"method": "r²SCAN", "program": "our DFT code", "energy_above_hull_meV_per_atom": 0, "magnetic_order": "antiferromagnetic"}, "notes_on_the_results": {"notes": ["The basins leave out 3% of the cell, where the density is under 0.001 electrons per bohr³.", "The remaining notes are on the crystal's structure and ground state.", "The crystal's relaxation began in space group R-3m with 8 atoms in the primitive cell, and didn't keep that symmetry.", "Without a U, the gap in r²SCAN of a compound with moments on an open d shell can be several times too narrow.", "By the formula's charges, its Ir has four 5d electrons, and in an octahedron spin–orbit coupling usually leaves such an ion with no moment (J = 0). So the real crystal may well have no moments on Ir, and no order of them. In our tests K₂OsBr₆ and Ba₂YIrO₆ kept their moments even with the coupling, though both are really non-magnetic (Warzanowski et al., doi:10.1103/PhysRevB.108.125120, 2023; and Hammerath et al., arXiv:1707.06027, 2017)."]}, "run_times": {"this_property": ["Our DFT code, r²SCAN single point with Bader charges (16 atoms, 140 k-points, spin-polarised): 25 s on 16 vCPUs (AMD EPYC)."]}}